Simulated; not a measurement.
{"formula": "TlInICl", "space_group": "R3m", "property": "Bader charges", "method": {"name": "r²SCAN+rVV10, with Bader's analysis of the density", "program": "our DFT code", "known_error": "In our tests on over 100 crystals, our DFT code's and VASP's mean charges of an element differed by 0.01 e in the median, and by about 0.3 e at most, in perchlorates, where our DFT code's match a calculation with all the electrons."}, "notes": ["A Bader charge is not an oxidation state: in a salt it's usually smaller, and in an alloy it also counts how the atoms share the space.", "Our own script averages the atoms' charges, and gives any maximum of the density on a bond between two like atoms of a non-metal or metalloid to those atoms.", "The values leave out spin–orbit coupling.", "The remaining notes are on the crystal's structure and ground state.", "Without spin–orbit coupling, the gap in r²SCAN+rVV10 of a halide of Tl or Pb is typically about 10% too narrow.", "With spin–orbit coupling a gap in r²SCAN+rVV10 is usually too narrow, so it needn't be nearer the real one than the gap without."], "values": {"mean_charges_e": {"Tl": 0.65, "In": 0.71, "I": -0.6, "Cl": -0.75}, "mean_basin_volumes_Å3": {"Tl": 33.4, "In": 30.5, "I": 47.1, "Cl": 33.4}}, "structure": {"cell": {"a": 4.523, "c": 24.493}, "sites": [["Tl", "3a", 0, 0, 0], ["In", "3a", 0, 0, 0.1501], ["I", "3a", 0, 0, 0.5732], ["Cl", "3a", 0, 0, 0.7432]], "relaxed_in": "r²SCAN+rVV10", "starting_structure": "a calculated one from the Alexandria database"}, "ground_state": {"method": "r²SCAN+rVV10", "program": "our DFT code", "energy_above_hull_meV_per_atom": 86, "magnetic_order": "none"}, "run_times": {"this_property": ["Our DFT code, r²SCAN+rVV10 single point with Bader charges (4 atoms, 256 k-points): 16 s on 4 vCPUs (Intel Xeon)."]}}